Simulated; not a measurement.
{"formula": "Sr3P6O6N8", "space_group": "P-3", "property": "point defect", "of": {"defect": "S on N's site", "site": ["N", "6g", 0.0275, 0.3302, 0.3942]}, "method": {"name": "r²SCAN supercell at one k-point, searched from several starting structures in PBEsol, corrected for its size, and set against HSE06's band edges", "program": "VASP 6.6.1, with our DFT code for the band edges and the permittivity, and pydefect 0.10.1 for the correction"}, "notes": ["The remaining notes are on the crystal's structure and ground state.", "The gap in r²SCAN is typically 20 to 30% too narrow, by our tests."], "caution": "Some of these results are doubtful; see the notes after them.", "values": {"host_band_gap_eV": 6.01, "stable_charges": [1, -1, -2, -3], "further_charges_may_be_stable": true, "transition_levels": [{"charges": "+1/-1", "above_valence_band_eV": 3.68, "below_conduction_band_eV": 2.33}, {"charges": "-1/-2", "above_valence_band_eV": 4.01, "below_conduction_band_eV": 2.0}, {"charges": "-2/-3", "above_valence_band_eV": 5.06, "below_conduction_band_eV": 0.95}], "formation_energy_with_fermi_level_at_valence_band_top_eV": {"+1": 0.39, "0": 4.14, "-1": 7.75, "-2": 11.76, "-3": 16.82}, "formation_energy_with_fermi_level_in_mid_gap_eV": 3.4, "growth_for_these_energies": {"chemical_potentials_from_elements_at_0_K_eV": {"S": -1.39, "N": -0.93}, "in_equilibrium_with": ["elemental P", "solid SrP₂N₄ from the Materials Project", "solid Sr₃(PO₄)₂ from the Materials Project", "solid Sr₁₀(PO₄)₆S from the Materials Project"]}, "unpaired_electrons": {"+1": 0, "-1": 0, "-2": 1, "-3": 0}, "capture_of_a_carrier": {"charge_before": -1, "captures": "hole", "zero_phonon_line_eV": 3.61, "relaxation_energy_eV": 1.45, "mean_phonon_energy_meV": 64, "huang_rhys_factor": 22.5, "classical_barrier_to_nonradiative_capture_eV": 0.8, "emission_peak_if_radiative_eV": 2.16, "emission_width_at_300_K_eV": 0.78}}, "structure": {"cell": {"a": 7.312, "c": 6.031}, "sites": [["Sr", "1a", 0, 0, 0], ["Sr", "2d", "1/3", "2/3", 0.1158], ["P", "6g", 0.176, 0.3982, 0.6104], ["O", "6g", 0.0739, 0.3641, 0.8387], ["N", "2d", "1/3", "2/3", 0.58], ["N", "6g", 0.0275, 0.3302, 0.3942]], "relaxed_in": "r²SCAN", "starting_structure": "a measured one from the Crystallography Open Database"}, "ground_state": {"method": "r²SCAN", "program": "our DFT code", "energy_above_hull_meV_per_atom": 0, "magnetic_order": "none"}, "notes_on_the_results": {"notes": ["Charges from +1 to −3 were calculated, in a supercell of 69 atoms whose images lie 9.5 Å apart. There, at one mean-value k-point, away from Γ, VASP relaxed 22 defect structures with PBEsol, and then, with r²SCAN, the best at each charge that the defect held. A relaxation stops, often at its first step in the second functional, once it is predicted to gain under 4 meV more in the first or 8 meV in the second, and that gain is counted. One that runs out of steps may have up to 50 meV left. The size correction (after Kumagai and Oba) uses a static permittivity of 9.9 to 12.9 by axis. Of two sites it is on the one that is lowest at a charge of +1, by 1.61 eV in PBEsol. Its other charges were started only there, and on another site its levels may differ.", "Aligned by the mean electrostatic potential, HSE06's valence-band top lies 0.63 eV below r²SCAN's, and its conduction-band bottom 0.24 eV above r²SCAN's, whose gap is 5.14 eV with the supercell's settings. Unless it is said below, a deep level stays put while those edges move, so its depth changes by that edge's shift.", "The level (+1/−1) takes more than one electron at once, but there the charge 0 lies 0.07 eV higher, so near that a negative U isn't shown.", "At a charge of +1, it has 2 P at 2.04 to 2.07 Å, where N had 2 P at 1.60 Å, and lies 0.5 Å off the site. At a charge of −1, it has 2 P at 1.95 to 2.62 Å and 2 Sr at 2.76 to 2.87 Å, where N had 2 P at 1.60 Å and 1 Sr at 2.89 Å, and lies 1.0 Å off the site. At a charge of −2, with one unpaired electron and 52% of the atoms' spin on one P, it has 1 P at 1.94 Å, where N had 2 P at 1.60 Å (of which 1 P is now 2.58 Å away), and lies 0.5 Å off the site, and one P atom has moved 1.4 Å off its site. At a charge of −3, it has 2 P at 2.13 to 2.30 Å, 1 Sr at 2.60 Å and 1 O at 2.60 Å, where N had 2 P at 1.60 Å (of which 1 P is now 2.63 Å away), and lies 1.8 Å off the site, and one Sr atom has moved 0.7 Å away from the defect's site.", "By these energies the crystal can't form from N₂ and O₂ at 1000 K and 1 bar (−1.03 eV for N and −1.10 eV for O), so the growth that needs the least of those gases is taken, whether or not it is the best.", "At a charge of −1 the defect can capture a hole from the valence-band top, which frees 3.61 eV. The atoms then move, by 3.0 amu^½ Å in mass-weighted distance, and give 1.45 eV to phonons, so the emission peaks at 2.16 eV. Of that relaxation, 0.40 eV is the correction for the cell's size, mostly for the ions' polarisation beyond it. The motion and its forces are only those within the cell. By the forces that set off that motion, the phonons' mean energy is 64 meV, and so the Huang–Rhys factor is 22. That makes the band 0.72 eV wide at half its height in the cold, and 0.78 eV at 300 K. The two states' parabolas cross 0.80 eV up, which is the classical barrier to capture without light. Any error in HSE06's gap passes into these energies. This capture is at the level (0/−1), 3.61 eV above the valence-band top and 2.40 eV below the conduction-band bottom. That isn't among the levels above, since the state at a charge of 0 misses being stable by 0.07 eV where it comes nearest. In that state, with one unpaired electron and 82% of the atoms' spin on one P, one S and one O, it has 2 P at 1.98 to 2.35 Å and 2 Sr at 2.89 Å, where N had 2 P at 1.60 Å and 1 Sr at 2.89 Å, and lies 0.7 Å off the site. Stiff modes rule the phonons' mean energy, so the Huang–Rhys factor is a lower bound. The hole is taken from its band's edge, though by this method it first traps itself in this crystal, by 0.29 eV, which would lower the zero-phonon line by as much. In our tests in GaN, this method's emission peaks were 0.15 to 0.9 eV too low.", "With the Fermi level less than 0.40 eV below the conduction-band bottom its energy is below zero, so it would form until it had pushed the Fermi level back. The supercell's shape and volume were held, and the strain around this S reaches its images, so the formation energies may be too high or too low.", "By this method, the last electron at a charge of −3 is bound hardly more deeply, if at all, than one that traps itself in the perfect crystal, which gains 1.40 eV with its self-interaction avoided. So it may belong or pass to the host, and that charge may not be stable. Only the nearest neighbours are listed, so longer bonds may be left out. HSE06 often makes so wide a gap too narrow, by a few tenths of an eV or, in the widest, by over 2 eV, so levels may lie further from one edge or both than is given, and one just inside the true gap may be missed. The edges' error also passes into the formation energies of charged states, and of those with a shallow or localised carrier."], "on_the_method": {"known_error": "Twenty donors' levels were 0.15 eV from measured ones on average, but the seven deeper than 0.1 eV were 0.4 off and the worst 1.4; formation energies were 0.5 eV off for Schottky and Frenkel pairs, nearly all in halides, and a like calculation of neutral oxygen vacancies was 0.8 eV off."}}, "run_times": {"this_property": ["Our DFT code, r²SCAN single point (23 atoms, 4×4×4 k-mesh): 12 s on 4 vCPUs (AMD EPYC).", "Our DFT code, HSE06 single point with band energies (23 atoms, 3×3×3 k-mesh, bands at 2 k-points): 49 s on 16 vCPUs (AMD EPYC).", "Our DFT code, r²SCAN single point with band energies (23 atoms, 80 k-points, bands at 4 k-points): 10 s on 4 vCPUs (AMD EPYC).", "Our DFT code, r²SCAN DFPT Γ-point phonons, permittivity and Born charges with their ground state (23 atoms, 4×4×4 k-mesh, further k-points of its own for the field's response): 53 s on 16 vCPUs (AMD EPYC).", "pydefect, finite-size charge corrections, 24 runs: 2 to 4 s each on 4 vCPUs, summing to 70 s.", "Its runs, timed or not, include those on the perfect crystal, and any on an element, but not those behind its hull of competing phases."]}}